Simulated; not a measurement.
{"formula": "Ti6CoZn", "space_group": "I4/mmm", "property": "magnetic ground state among collinear orders", "method": {"name": "r²SCAN", "program": "dft", "known_error": "On metals of V to Ni other than oxides and halides in our tests, it told rightly whether a magnet has a net moment or is an antiferromagnet in 82 of 96, made strong magnets' net moments 14% too large on average, and gave moments to 13 of 22 that have no magnetic order. Its competing phases and elements may have used any of our builds. Put on one zero, their energies agreed within 0.13 meV per atom in nine of ten, but about one magnetic run in fifty ended in another state."}, "notes": ["The moments are spins alone, and a site's is that within a sphere whose radius is about 0.4 of its atom's shortest bond.", "A label such as Ti1 counts that element's sites, in the structure's order.", "r²SCAN puts the magnetic metals Cr, Fe and Co too low in energy beside many of their compounds, so one that has been made can seem unstable, most of all where that element is among its competing phases.", "Plain r²SCAN's moments in the antiferromagnetic metals that we tested were about right where the measured ones are large, but 1 to 2 μB too high where those are about 2 μB or less. Plain r²SCAN also gives moments, small or large, to many metals that have no magnetic order."], "caution": "Some of these results are doubtful; see the notes after them.", "structure": {"cell": {"a": 4.152, "c": 14.672}, "sites": [["Ti", "4e", 0, 0, 0.25], ["Ti", "8g", 0, 0.5, 0.115], ["Co", "2a", 0, 0, 0], ["Zn", "2b", 0, 0, 0.5]], "relaxed_in": "r²SCAN", "starting_structure": "a calculated one from the Alexandria database"}, "values": {"magnetic_order": "antiferromagnetic", "kind_of_order_is_decided_in_this_method": false, "net_moment_μB_per_formula_unit": 0.0, "site_moments_μB": {"Ti1": [0.11, -0.11], "Co": [1.55, -1.55]}, "list_of_orders": [{"order": "the ground state's order (spins opposed in all of the Co–Co pairs at 4.15 Å and half at 7.90 Å)", "energy_meV_per_magnetic_atom": -3.8}, {"order": "parallel spins", "energy_meV_per_magnetic_atom": 0}, {"order": "spins opposed in none of the Co–Co pairs at 4.15 Å and all at 7.90 Å", "energy_meV_per_magnetic_atom": 0.5}, {"order": "spins opposed in 3/4 of the Co–Co pairs at 4.15 Å and half at 7.90 Å", "energy_meV_per_magnetic_atom": 36}]}, "ground_state": {"method": "r²SCAN", "program": "dft", "energy_above_hull_meV_per_atom": 60}, "notes_on_the_results": {"notes": ["By their coarse meshes of k-points, the list's energies can be several meV off.", "The magnetic order is undecided, since the lowest states are too close to rank with confidence. One of them has a net moment of 1.2 μB per formula unit, and the values are for another. Spins are opposed in all of the Co–Co pairs at 4.15 Å and in none at 5.87 Å. The spins form alternating (110) layers, 2.9 Å apart.", "This is the lowest state found from six collinear starts. The list's distances and energies, per Co, are from rougher runs with fewer k-points, on the structure relaxed from parallel spins. With the full k-points, and relaxed only where that promised a gain, this state lies 3.5 meV per Co below parallel spins. Relaxing this order promised next to no gain, so its structure is the one to which the parallel start relaxed. The list leaves out further states, from +54 up."]}}